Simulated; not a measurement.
{"material": "amorphous AlLuO₃ on Si", "family": "amorphous insulators on silicon, germanium and other cubic channels", "design": {"channel": "Si", "host": "Al", "guest": "Lu", "share": 0.5, "nitrogen": 0}, "what": "one periodic stack of amorphous AlLuO₃ and Si(001), with two interfaces", "formula": "Al24Lu24O88Si88", "method": "A stack is periodic, with two abrupt interfaces on Si(001), and has no native oxide, interlayer, hydrogen or fixed charge. The insulator has just enough extra anions to take the electrons of the faces' cut bonds. The insulator was melted and quenched between the faces by the learned potential PET-MAD, with every mass set to 25 u, under restraints that keep the channel whole, its back bonds free of anions, the anions apart and the film unpolarised. Then r²SCAN relaxed it for up to about eight steps at one k-point, with the channel's inner planes held, and lined up the two sides by the potentials at their atoms. The insulator's edges are medians over 6 cells of the glass alone, which PET-MAD quenched and r²SCAN relaxed. They are from PBE0 with 1/ε∞ of exact exchange, in one snapshot of PET-MAD's zero-point and 300 K vibrations. The channel's edges are HSE06's at r²SCAN's lattice, with the valence edge raised as spin–orbit coupling raises r²SCAN's. The code is our DFT code, but for the channel's lattice and spin–orbit shift and the glass's ε∞, which are VASP's.", "check_against_measurements": {"summary": "This method failed its check, against internal photoemission from one group on 12 channels and photoemission from seven groups on silicon. Between channels, a change in the insulator's conduction edge over the channel's valence edge was 0.68 eV off (root mean square), where 0.5 was allowed and predicting no change gives 0.70. A change of insulator was 0.69 eV off for electrons, against 0.64, and 0.87 for holes, against 0.92. Without silica, both were about twice as far off as predicting no change. Against internal photoemission, the conduction edges of insulators other than silica lay 0.5 eV too low on silicon, on average, and 0.5 eV too high on germanium. Barriers for holes were 0.7 eV too high on average, and Al₂O₃'s and HfO₂'s on silicon 0.9 to 2.3 eV too high. Nine of the alloy channels weren't compared, SiGe among them. The channel's gap, which the barrier for electrons subtracts, is unchecked, as are the density, the permittivity and the bonds.", "properties": {}}, "caveats": ["The potential feels no long-range field, and it sets where the ions near the interface end up, and so the interface's dipole. Melting eight pairs again in r²SCAN moved their mean barriers by up to 0.7 eV, and the standard errors leave that out.", "A stack has a gap if r²SCAN gives it over 0.3 eV at its one k-point. The others are averaged in, and the mean is unsound if they are the majority.", "By our own rule, a cell is partly crystallised if its cations' strongest Bragg peak is over half a perfect crystal's. Glassy ones have 0.15 to 0.4 of it, and some lie between.", "The hybrid's gaps of these glasses can miss those of real films by about 2 eV either way. Silica's is 9.9 eV against a measured 8.9 (Afanas'ev and Stesmans, 2000)."], "against_photoemission": "This very pair wasn't compared. In the check's Al₂O₃ on Si, the insulator's conduction edge over the channel's valence edge is 1.37 eV below the median of 4 series of measurements (whose values span 0.6 eV), and the barrier for holes is 1.87 eV above the median of 6 series of measurements (whose values span 1.0 eV). In the check's Al₂Hf₂O₇ on Si, the insulator's conduction edge over the channel's valence edge is 0.76 eV below one group's measured value, and the barrier for holes is 1.77 eV above one group's measured value. In the check's AlLaO₃ on Si, the insulator's conduction edge over the channel's valence edge is within 0.1 eV of one group's measured value, and the barrier for holes is 0.36 eV above what follows from that group's gap of the insulator. In the check's LaLuO₃ on Si, the insulator's conduction edge over the channel's valence edge is 0.12 eV below one group's measured value, and the barrier for holes is 0.21 eV above what follows from that group's gap of the insulator. In the check's Lu₂O₃ on Si, the insulator's conduction edge over the channel's valence edge is 0.32 eV below one group's measured value, and the barrier for holes is 0.57 eV above what follows from that group's gap of the insulator. This design may miss by another amount.", "this_stack": {"electron_barrier_ev": 2.163, "hole_barrier_ev": 3.117, "r2scan_gap_at_one_k_point_ev": 1.116}, "mean_of_all_stacks": {"electron_barrier_ev": 1.73, "hole_barrier_ev": 3.55, "percent_with_a_gap": 90.0}, "partly_crystallised": false, "strongest_bragg_peak_of_the_cations": 0.285, "mean_atom_of_the_channel_faces": {"bonds_to_insulator_anions": 2.0, "bonds_to_insulator_cations": 0.0, "bonds_along_the_face": 0.0, "share_with_under_four_bonds": 0.0}, "largest_force_left_ev_angstrom": 0.078, "quench_ps": 13.8, "structure_from_learned_potential": {"lattice_angstrom": [[10.88, 0.0, 0.0], [0.0, 10.88, 0.0], [0.0, 0.0, 30.164]], "sites_fractional": [["Si", 0.9802, 0.9877, 0.455], ["Si", 0.2769, 0.2767, 0.4635], ["Si", 0.9739, 0.4929, 0.452], ["Si", 0.2839, 0.7575, 0.4519], ["Si", 0.4803, 0.9778, 0.4494], ["Si", 0.7744, 0.2676, 0.4448], ["Si", 0.4872, 0.485, 0.4507], ["Si", 0.7553, 0.7846, 0.4516], ["Si", 0.1289, 0.3789, 0.4133], ["Si", 0.3683, 0.13, 0.412], ["Si", 0.1269, 0.8713, 0.4123], ["Si", 0.3835, 0.6242, 0.4033], ["Si", 0.6256, 0.3757, 0.4051], ["Si", 0.883, 0.1226, 0.4043], ["Si", 0.6246, 0.8841, 0.402], ["Si", 0.8672, 0.6347, 0.4081], ["Si", 0.0086, 0.2547, 0.3626], ["Si", 0.2471, 0.001, 0.3645], ["Si", 0.0016, 0.7522, 0.3631], ["Si", 0.2488, 0.4996, 0.3623], ["Si", 0.4973, 0.247, 0.3625], ["Si", 0.753, 0.0051, 0.359], ["Si", 0.5041, 0.7511, 0.359], ["Si", 0.7495, 0.5041, 0.3611], ["Si", 0.125, 0.125, 0.3156], ["Si", 0.375, 0.375, 0.3156], ["Si", 0.125, 0.625, 0.3156], ["Si", 0.375, 0.875, 0.3156], ["Si", 0.625, 0.125, 0.3156], ["Si", 0.875, 0.375, 0.3156], ["Si", 0.625, 0.625, 0.3156], ["Si", 0.875, 0.875, 0.3156], ["Si", 0.0, 0.0, 0.2705], ["Si", 0.25, 0.25, 0.2705], ["Si", 0.0, 0.5, 0.2705], ["Si", 0.25, 0.75, 0.2705], ["Si", 0.5, 0.0, 0.2705], ["Si", 0.75, 0.25, 0.2705], ["Si", 0.5, 0.5, 0.2705], ["Si", 0.75, 0.75, 0.2705], ["Si", 0.125, 0.375, 0.2254], ["Si", 0.375, 0.125, 0.2254], ["Si", 0.125, 0.875, 0.2254], ["Si", 0.375, 0.625, 0.2254], ["Si", 0.625, 0.375, 0.2254], ["Si", 0.875, 0.125, 0.2254], ["Si", 0.625, 0.875, 0.2254], ["Si", 0.875, 0.625, 0.2254], ["Si", 0.0, 0.25, 0.1803], ["Si", 0.25, 0.0, 0.1803], ["Si", 0.0, 0.75, 0.1803], ["Si", 0.25, 0.5, 0.1803], ["Si", 0.5, 0.25, 0.1803], ["Si", 0.75, 0.0, 0.1803], ["Si", 0.5, 0.75, 0.1803], ["Si", 0.75, 0.5, 0.1803], ["Si", 0.125, 0.125, 0.1353], ["Si", 0.375, 0.375, 0.1353], ["Si", 0.125, 0.625, 0.1353], ["Si", 0.375, 0.875, 0.1353], ["Si", 0.625, 0.125, 0.1353], ["Si", 0.875, 0.375, 0.1353], ["Si", 0.625, 0.625, 0.1353], ["Si", 0.875, 0.875, 0.1353], ["Si", 0.0032, 0.9954, 0.0881], ["Si", 0.2546, 0.2453, 0.0892], ["Si", 0.0051, 0.4958, 0.0927], ["Si", 0.2473, 0.751, 0.0909], ["Si", 0.5031, 0.9973, 0.0909], ["Si", 0.7534, 0.2467, 0.0903], ["Si", 0.503, 0.4969, 0.0898], ["Si", 0.7529, 0.748, 0.0896], ["Si", 0.126, 0.3714, 0.0468], ["Si", 0.3814, 0.1186, 0.0439], ["Si", 0.1227, 0.8648, 0.0413], ["Si", 0.375, 0.6261, 0.0484], ["Si", 0.6304, 0.3719, 0.0448], ["Si", 0.8787, 0.1224, 0.044], ["Si", 0.6247, 0.8714, 0.045], ["Si", 0.8846, 0.6199, 0.0481], ["Si", 0.9816, 0.2725, 0.0009], ["Si", 0.2757, 0.9689, 0.0019], ["Si", 0.0207, 0.7088, 0.9959], ["Si", 0.2362, 0.5158, 0.0059], ["Si", 0.5329, 0.2214, 0.0008], ["Si", 0.7355, 0.0118, 0.0017], ["Si", 0.4784, 0.7623, 0.0015], ["Si", 0.7795, 0.482, 0.0039], ["O", 0.0985, 0.1137, 0.877], ["O", 0.268, 0.0722, 0.5733], ["O", 0.4986, 0.1814, 0.7627], ["O", 0.6008, 0.848, 0.6385], ["Al", 0.7465, 0.3567, 0.7017], ["O", 0.7607, 0.6798, 0.6723], ["Lu", 0.6835, 0.8466, 0.7026], ["O", 0.8737, 0.3712, 0.9876], ["O", 0.4969, 0.2794, 0.9511], ["O", 0.1342, 0.613, 0.9865], ["Al", 0.2135, 0.2094, 0.8445], ["O", 0.3336, 0.4762, 0.691], ["O", 0.0898, 0.7857, 0.7843], ["O", 0.8122, 0.5071, 0.6006], ["Al", 0.7318, 0.3265, 0.8032], ["Lu", 0.4939, 0.8821, 0.8576], ["Lu", 0.034, 0.3723, 0.7188], ["O", 0.6837, 0.8953, 0.8837], ["Al", 0.9268, 0.4054, 0.6235], ["O", 0.522, 0.9651, 0.7206], ["O", 0.7924, 0.9321, 0.9601], ["O", 0.6388, 0.121, 0.9822], ["Al", 0.152, 0.1323, 0.7482], ["O", 0.6774, 0.1074, 0.6805], ["O", 0.0225, 0.5178, 0.873], ["Al", 0.5781, 0.8588, 0.526], ["O", 0.157, 0.8503, 0.56], ["Al", 0.6183, 0.0985, 0.7364], ["O", 0.261, 0.7071, 0.7253], ["O", 0.2106, 0.56, 0.5727], ["O", 0.0065, 0.6922, 0.7095], ["O", 0.2255, 0.2655, 0.608], ["Al", 0.1588, 0.1469, 0.9291], ["O", 0.2099, 0.2636, 0.7223], ["O", 0.2593, 0.5546, 0.8336], ["O", 0.6297, 0.6158, 0.8822], ["O", 0.5251, 0.5412, 0.4976], ["Lu", 0.5211, 0.0444, 0.6435], ["O", 0.4702, 0.0709, 0.8563], ["O", 0.1283, 0.7588, 0.8738], ["O", 0.4381, 0.817, 0.5576], ["Al", 0.3679, 0.356, 0.9272], ["Lu", 0.6573, 0.2542, 0.9041], ["O", 0.7359, 0.4883, 0.8081], ["O", 0.3834, 0.8679, 0.4649], ["Lu", 0.7854, 0.8592, 0.8149], ["O", 0.383, 0.3813, 0.4626], ["O", 0.8109, 0.1441, 0.905], ["O", 0.9901, 0.1737, 0.7377], ["O", 0.1054, 0.3244, 0.8328], ["Al", 0.3752, 0.6303, 0.6938], ["O", 0.0389, 0.2338, 0.9525], ["Al", 0.2959, 0.9135, 0.5741], ["O", 0.3225, 0.8401, 0.8158], ["O", 0.8462, 0.6768, 0.8694], ["O", 0.7828, 0.7281, 0.757], ["O", 0.3806, 0.8692, 0.9858], ["Lu", 0.2382, 0.0931, 0.6504], ["Lu", 0.9514, 0.2831, 0.8792], ["O", 0.5893, 0.7983, 0.8056], ["O", 0.7854, 0.3931, 0.8899], ["O", 0.917, 0.7475, 0.5709], ["O", 0.3717, 0.6592, 0.6368], ["Lu", 0.0903, 0.9355, 0.8347], ["Lu", 0.2422, 0.4519, 0.6275], ["Al", 0.8571, 0.6343, 0.7149], ["Al", 0.121, 0.6618, 0.7492], ["Al", 0.8106, 0.9855, 0.9036], ["O", 0.7393, 0.2252, 0.4943], ["O", 0.0125, 0.0461, 0.5037], ["O", 0.6679, 0.7558, 0.4938], ["Al", 0.4723, 0.7713, 0.6168], ["O", 0.4143, 0.4004, 0.5821], ["O", 0.8617, 0.2342, 0.818], ["O", 0.5349, 0.6978, 0.9569], ["O", 0.0881, 0.5127, 0.7693], ["O", 0.4373, 0.4605, 0.889], ["Al", 0.2675, 0.7159, 0.8492], ["O", 0.9181, 0.9178, 0.8694], ["O", 0.4947, 0.1488, 0.582], ["O", 0.3107, 0.4561, 0.9654], ["O", 0.8729, 0.3782, 0.4609], ["O", 0.971, 0.3288, 0.5737], ["O", 0.9821, 0.5404, 0.5028], ["Al", 0.1122, 0.4821, 0.8264], ["Al", 0.3522, 0.2318, 0.5698], ["Al", 0.8677, 0.1219, 0.7742], ["O", 0.7378, 0.5605, 0.9623], ["O", 0.2581, 0.2471, 0.5161], ["O", 0.8468, 0.4746, 0.7224], ["Lu", 0.4164, 0.3192, 0.7184], ["O", 0.9559, 0.7199, 0.9465], ["Lu", 0.3663, 0.8665, 0.7468], ["O", 0.2553, 0.6774, 0.4959], ["O", 0.8469, 0.087, 0.5807], ["O", 0.3517, 0.2916, 0.8263], ["O", 0.5993, 0.3925, 0.6824], ["Lu", 0.0163, 0.8899, 0.7248], ["O", 0.7324, 0.2585, 0.7489], ["O", 0.4723, 0.483, 0.7839], ["O", 0.8683, 0.8827, 0.4717], ["O", 0.2173, 0.0288, 0.9583], ["O", 0.3915, 0.7208, 0.8861], ["O", 0.2015, 0.0952, 0.8016], ["O", 0.1913, 0.9946, 0.7175], ["Lu", 0.0822, 0.1641, 0.5649], ["Lu", 0.6046, 0.6245, 0.775], ["Lu", 0.7406, 0.7323, 0.9303], ["O", 0.8612, 0.9315, 0.6871], ["Lu", 0.892, 0.922, 0.5464], ["O", 0.2658, 0.25, 0.9056], ["Al", 0.761, 0.5356, 0.863], ["O", 0.6958, 0.9121, 0.5603], ["O", 0.0567, 0.4485, 0.6548], ["O", 0.5502, 0.0017, 0.4972], ["Al", 0.0005, 0.672, 0.8905], ["Lu", 0.3954, 0.5872, 0.5474], ["O", 0.7278, 0.0262, 0.7726], ["O", 0.5681, 0.6312, 0.5903], ["O", 0.8597, 0.3023, 0.6635], ["O", 0.4058, 0.1757, 0.672], ["Al", 0.4803, 0.1901, 0.8195], ["Al", 0.3883, 0.45, 0.8303], ["Lu", 0.0916, 0.6761, 0.5422], ["Lu", 0.8277, 0.3986, 0.5356], ["Lu", 0.8655, 0.1016, 0.6505], ["Al", 0.4883, 0.6113, 0.9081], ["O", 0.3606, 0.9165, 0.6303], ["O", 0.6891, 0.3135, 0.5732], ["O", 0.6093, 0.276, 0.8375], ["O", 0.4999, 0.7074, 0.7212], ["Lu", 0.5924, 0.4348, 0.6121], ["O", 0.0531, 0.0907, 0.6311], ["Lu", 0.6657, 0.1298, 0.5487], ["Lu", 0.7507, 0.7041, 0.6043], ["O", 0.9501, 0.9795, 0.7853]]}, "structure_after_r2scan": {"lattice_angstrom": [[10.88, 0.0, 0.0], [0.0, 10.88, 0.0], [0.0, 0.0, 30.164]], "sites_fractional": [["Si", 0.9696, 0.9813, 0.4558], ["Si", 0.2722, 0.2809, 0.4585], ["Si", 0.9691, 0.4945, 0.4492], ["Si", 0.2796, 0.7561, 0.45], ["Si", 0.4796, 0.974, 0.4494], ["Si", 0.7736, 0.265, 0.442], ["Si", 0.4862, 0.4859, 0.449], ["Si", 0.7533, 0.783, 0.4487], ["Si", 0.1254, 0.3818, 0.4112], ["Si", 0.3682, 0.1283, 0.4118], ["Si", 0.1225, 0.8717, 0.413], ["Si", 0.383, 0.6255, 0.4022], ["Si", 0.6245, 0.3754, 0.4041], ["Si", 0.8832, 0.1195, 0.4035], ["Si", 0.6239, 0.8862, 0.4007], ["Si", 0.8646, 0.6352, 0.4057], ["Si", 0.0075, 0.2537, 0.3617], ["Si", 0.2462, 0.9992, 0.3643], ["Si", 0.001, 0.7529, 0.3623], ["Si", 0.2494, 0.5002, 0.3613], ["Si", 0.4961, 0.2461, 0.362], ["Si", 0.7527, 0.0054, 0.3579], ["Si", 0.5043, 0.7516, 0.3584], ["Si", 0.7486, 0.5025, 0.36], ["Si", 0.125, 0.125, 0.3156], ["Si", 0.375, 0.375, 0.3156], ["Si", 0.125, 0.625, 0.3156], ["Si", 0.375, 0.875, 0.3156], ["Si", 0.625, 0.125, 0.3156], ["Si", 0.875, 0.375, 0.3156], ["Si", 0.625, 0.625, 0.3156], ["Si", 0.875, 0.875, 0.3156], ["Si", 0.0, 0.0, 0.2705], ["Si", 0.25, 0.25, 0.2705], ["Si", 0.0, 0.5, 0.2705], ["Si", 0.25, 0.75, 0.2705], ["Si", 0.5, 0.0, 0.2705], ["Si", 0.75, 0.25, 0.2705], ["Si", 0.5, 0.5, 0.2705], ["Si", 0.75, 0.75, 0.2705], ["Si", 0.125, 0.375, 0.2254], ["Si", 0.375, 0.125, 0.2254], ["Si", 0.125, 0.875, 0.2254], ["Si", 0.375, 0.625, 0.2254], ["Si", 0.625, 0.375, 0.2254], ["Si", 0.875, 0.125, 0.2254], ["Si", 0.625, 0.875, 0.2254], ["Si", 0.875, 0.625, 0.2254], ["Si", 0.0, 0.25, 0.1803], ["Si", 0.25, 0.0, 0.1803], ["Si", 0.0, 0.75, 0.1803], ["Si", 0.25, 0.5, 0.1803], ["Si", 0.5, 0.25, 0.1803], ["Si", 0.75, 0.0, 0.1803], ["Si", 0.5, 0.75, 0.1803], ["Si", 0.75, 0.5, 0.1803], ["Si", 0.125, 0.125, 0.1353], ["Si", 0.375, 0.375, 0.1353], ["Si", 0.125, 0.625, 0.1353], ["Si", 0.375, 0.875, 0.1353], ["Si", 0.625, 0.125, 0.1353], ["Si", 0.875, 0.375, 0.1353], ["Si", 0.625, 0.625, 0.1353], ["Si", 0.875, 0.875, 0.1353], ["Si", 0.0012, 0.9973, 0.0878], ["Si", 0.2518, 0.2478, 0.089], ["Si", 0.0038, 0.4968, 0.0919], ["Si", 0.2454, 0.7524, 0.0908], ["Si", 0.5013, 0.9985, 0.0907], ["Si", 0.7517, 0.2481, 0.0898], ["Si", 0.5014, 0.4981, 0.0896], ["Si", 0.7514, 0.749, 0.0895], ["Si", 0.1239, 0.3724, 0.0448], ["Si", 0.3763, 0.1186, 0.0441], ["Si", 0.119, 0.8657, 0.0408], ["Si", 0.3722, 0.6272, 0.048], ["Si", 0.6274, 0.3727, 0.0438], ["Si", 0.8757, 0.1235, 0.0425], ["Si", 0.622, 0.8715, 0.0445], ["Si", 0.8797, 0.6194, 0.0475], ["Si", 0.9768, 0.2742, 0.9989], ["Si", 0.2717, 0.9703, 0.0011], ["Si", 0.0155, 0.7094, 0.9959], ["Si", 0.2326, 0.5206, 0.0044], ["Si", 0.5265, 0.2212, 0.0012], ["Si", 0.7297, 0.0131, 0.0005], ["Si", 0.4735, 0.765, 0.0011], ["Si", 0.7751, 0.4828, 0.0019], ["O", 0.0968, 0.1106, 0.8749], ["O", 0.262, 0.0746, 0.5627], ["O", 0.4834, 0.1834, 0.7607], ["O", 0.5802, 0.8526, 0.6369], ["Al", 0.7269, 0.3543, 0.7005], ["O", 0.7525, 0.6827, 0.6695], ["Lu", 0.6704, 0.8446, 0.6988], ["O", 0.871, 0.3743, 0.9845], ["O", 0.4869, 0.2796, 0.952], ["O", 0.129, 0.6153, 0.9841], ["Al", 0.1998, 0.2065, 0.8398], ["O", 0.3214, 0.4743, 0.688], ["O", 0.0724, 0.7903, 0.7818], ["O", 0.7987, 0.5046, 0.596], ["Al", 0.7185, 0.3246, 0.8039], ["Lu", 0.4775, 0.8804, 0.8609], ["Lu", 0.0182, 0.3843, 0.7189], ["O", 0.6714, 0.9009, 0.8804], ["Al", 0.9097, 0.4023, 0.62], ["O", 0.5108, 0.9621, 0.7208], ["O", 0.7812, 0.9339, 0.9576], ["O", 0.6317, 0.1215, 0.9811], ["Al", 0.125, 0.1398, 0.743], ["O", 0.66, 0.1108, 0.6809], ["O", 0.009, 0.5133, 0.8741], ["Al", 0.5828, 0.8439, 0.5247], ["O", 0.1517, 0.8537, 0.5504], ["Al", 0.6037, 0.098, 0.7365], ["O", 0.2592, 0.7042, 0.7289], ["O", 0.1997, 0.5615, 0.5716], ["O", 0.9971, 0.6852, 0.7081], ["O", 0.2061, 0.2592, 0.6041], ["Al", 0.1548, 0.1479, 0.9271], ["O", 0.189, 0.2784, 0.7248], ["O", 0.2468, 0.5525, 0.8353], ["O", 0.6166, 0.6222, 0.8796], ["O", 0.519, 0.5361, 0.4973], ["Lu", 0.5043, 0.0459, 0.6431], ["O", 0.4419, 0.0636, 0.8509], ["O", 0.1104, 0.7561, 0.8734], ["O", 0.4328, 0.8129, 0.5532], ["Al", 0.3603, 0.358, 0.9272], ["Lu", 0.6479, 0.2564, 0.9051], ["O", 0.7263, 0.486, 0.809], ["O", 0.3778, 0.8676, 0.463], ["Lu", 0.7731, 0.8691, 0.8124], ["O", 0.3822, 0.3804, 0.4585], ["O", 0.8019, 0.147, 0.9046], ["O", 0.9649, 0.1903, 0.7348], ["O", 0.0918, 0.3239, 0.832], ["Al", 0.3653, 0.6274, 0.6931], ["O", 0.0317, 0.2325, 0.9504], ["Al", 0.2917, 0.9155, 0.5641], ["O", 0.3013, 0.8395, 0.8208], ["O", 0.8351, 0.6764, 0.8707], ["O", 0.7711, 0.7323, 0.7558], ["O", 0.377, 0.8715, 0.984], ["Lu", 0.2098, 0.072, 0.64], ["Lu", 0.9416, 0.2873, 0.8796], ["O", 0.5546, 0.8016, 0.802], ["O", 0.7724, 0.3943, 0.8897], ["O", 0.9235, 0.7483, 0.5758], ["O", 0.3573, 0.6658, 0.6372], ["Lu", 0.0814, 0.9352, 0.8314], ["Lu", 0.2264, 0.4489, 0.6253], ["Al", 0.8442, 0.6352, 0.7131], ["Al", 0.1121, 0.6649, 0.7493], ["Al", 0.8002, 0.989, 0.9013], ["O", 0.7419, 0.2211, 0.4917], ["O", 0.9951, 0.0472, 0.5039], ["O", 0.6549, 0.7446, 0.4862], ["Al", 0.4572, 0.772, 0.6136], ["O", 0.396, 0.3978, 0.5807], ["O", 0.8495, 0.2356, 0.8184], ["O", 0.5304, 0.7009, 0.9561], ["O", 0.074, 0.5184, 0.7708], ["O", 0.4336, 0.457, 0.8881], ["Al", 0.2528, 0.712, 0.8531], ["O", 0.9045, 0.9224, 0.8656], ["O", 0.4806, 0.153, 0.5825], ["O", 0.3106, 0.4689, 0.963], ["O", 0.8691, 0.3791, 0.4573], ["O", 0.9497, 0.3217, 0.5702], ["O", 0.9737, 0.543, 0.5001], ["Al", 0.0995, 0.4817, 0.8272], ["Al", 0.3407, 0.2334, 0.5681], ["Al", 0.8518, 0.1297, 0.7728], ["O", 0.7301, 0.5608, 0.9602], ["O", 0.2451, 0.2582, 0.5114], ["O", 0.8252, 0.4762, 0.7207], ["Lu", 0.3886, 0.307, 0.7146], ["O", 0.946, 0.7218, 0.9473], ["Lu", 0.3928, 0.8404, 0.7563], ["O", 0.251, 0.672, 0.4932], ["O", 0.7803, 0.0782, 0.5872], ["O", 0.3378, 0.2915, 0.824], ["O", 0.58, 0.3841, 0.6797], ["Lu", 0.9961, 0.8872, 0.7228], ["O", 0.7177, 0.2592, 0.7491], ["O", 0.4621, 0.4885, 0.7858], ["O", 0.8642, 0.8749, 0.4708], ["O", 0.2135, 0.0319, 0.9577], ["O", 0.3774, 0.7163, 0.8891], ["O", 0.1805, 0.0964, 0.7954], ["O", 0.1357, 0.0156, 0.7047], ["Lu", 0.0816, 0.1786, 0.5526], ["Lu", 0.5983, 0.6196, 0.7767], ["Lu", 0.7309, 0.7363, 0.9302], ["O", 0.8442, 0.9334, 0.6843], ["Lu", 0.9055, 0.9342, 0.5599], ["O", 0.2579, 0.2551, 0.905], ["Al", 0.749, 0.5371, 0.8637], ["O", 0.7073, 0.868, 0.5587], ["O", 0.0398, 0.4414, 0.6517], ["O", 0.5512, 0.9923, 0.4978], ["Al", 0.9876, 0.6677, 0.8918], ["Lu", 0.384, 0.5869, 0.5448], ["O", 0.7125, 0.0302, 0.7735], ["O", 0.553, 0.6296, 0.589], ["O", 0.8343, 0.3049, 0.6592], ["O", 0.3675, 0.1608, 0.6696], ["Al", 0.4651, 0.1889, 0.8178], ["Al", 0.3764, 0.4491, 0.8307], ["Lu", 0.0814, 0.6771, 0.5403], ["Lu", 0.8117, 0.4017, 0.5311], ["Lu", 0.8478, 0.1055, 0.6498], ["Al", 0.4796, 0.6087, 0.9087], ["O", 0.3429, 0.9189, 0.622], ["O", 0.6598, 0.3263, 0.563], ["O", 0.5967, 0.2676, 0.8378], ["O", 0.4985, 0.6942, 0.7203], ["Lu", 0.5767, 0.4357, 0.6099], ["O", 0.0204, 0.0612, 0.6079], ["Lu", 0.6439, 0.1384, 0.5449], ["Lu", 0.7449, 0.7017, 0.6003], ["O", 0.9355, 0.9865, 0.7819]]}, "definitions": "The barrier for holes is the channel's valence edge less the insulator's, and that for electrons is the insulator's conduction edge less the channel's. By our own rule, the glass's valence edge passes over one filled level for every 20 anions, which in oxides usually puts it 0.2 to 0.7 eV under the highest, and with nitrogen can put it further. Its conduction edge passes over up to as many empty levels that are spread over fewer than ten atoms.", "run_times": ["r²SCAN and HSE06 on the channel's crystal in our DFT code (8 atoms): 26 s on 16 vCPUs (Intel Xeon).", "melt, quench and vibrations of the glass with PET-MAD, 6 runs (110 atoms): 2,992 to 3,443 s each on 4 vCPUs (AMD EPYC).", "r²SCAN relaxation of the glass in our DFT code, 6 runs (110 atoms): 153 to 963 s each on 16 vCPUs (AMD EPYC, Intel Xeon).", "levels of the glass in our DFT code, once with HSE06 and twice with dielectric-dependent PBE0, 6 runs (110 atoms): 305 to 1,086 s each on 16 vCPUs (AMD EPYC, Intel Xeon).", "melt and quench of the insulator on the channel with PET-MAD, 10 runs (224 atoms): 840 to 2,180 s each on 16 vCPUs (AMD EPYC, Intel Xeon).", "r²SCAN relaxation of the stack in our DFT code, 10 runs (224 atoms): 108 to 184 s each on 16 vCPUs (AMD EPYC, Intel Xeon)."]}